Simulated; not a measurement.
{"formula": "Pd6Cu5Si", "space_group": "Cmmm", "property": "relaxed structure and formation energy", "method": {"name": "r²SCAN", "program": "dft", "known_error": "On alloys and other crystals with few anions or none in our tests, it missed measured formation enthalpies by 0.05 eV per atom and volumes by 1.5% on average. Its competing phases and elements may have used any of our builds. Put on one zero, their energies agreed within 0.13 meV per atom in nine of ten, but about one magnetic run in fifty ended in another state."}, "notes": ["A learned potential took the relaxation's first steps, and DFT finished it. No distortion of lower symmetry was looked for, except any that an order of spins or orbitals brings, so the crystal may be unstable against one.", "The hull is built from a list of measured and predicted phases of these elements, in the same method. Most of those were relaxed by a learned potential and then loosely by DFT, which in a few left the potential's cell as it was.", "In our tests the cohesive energies of 22 transition metals missed by 0.4 eV per atom on average, and a compound carries its elements' errors in proportion.", "The states at the Fermi level are averaged over about 0.1 eV.", "A label such as Pd1 counts that element's sites, in the structure's order.", "The formation energy is relative to fcc Pd (ferromagnetic in r²SCAN, unlike the real metal; the moments lower that metal by about 10 meV per Pd atom), fcc Cu and diamond Si."], "values": {"formation_energy_eV_per_atom": -0.292, "energy_above_hull_meV_per_atom": 0, "cohesive_energy_eV_per_atom": 4.35, "band_gap_eV": 0.0, "states_at_fermi_level_per_eV_per_atom": 0.19, "unenhanced_sommerfeld_coefficient_mJ_per_K2_per_mol_of_atoms": 0.44, "density_g_per_cm3": 10.34, "volume_Å3_per_atom": 13.17, "magnetic_order": "none", "dimensions_of_bonding": 3, "is_polar": false, "nearest_neighbours_Å": {"Pd–Si": 2.48, "Pd–Cu": 2.52}, "neighbours": {"Pd1": "2 Si at 2.54 Å, 6 Cu (4 at 2.62 and 2 at 2.65 Å) and 5 Pd (1 at 2.83 and 4 at 2.92 Å)", "Pd2": "1 Si at 2.48 Å, 7 Cu at 2.52 to 2.63 Å and 6 Pd at 2.91 to 3.11 Å", "Cu1": "8 Pd (4 at 2.52 and 4 at 2.62 Å), 2 Si at 2.97 Å and 4 Cu at 3.01 Å", "Cu2": "8 Pd (4 at 2.60, 2 at 2.63 and 2 at 2.65 Å) and 6 Cu (2 at 2.92, 2 at 2.97 and 2 at 3.01 Å)", "Cu3": "8 Pd (2 at 2.55, 4 at 2.57 and 2 at 2.62 Å) and 4 Cu (2 at 2.84 and 2 at 2.97 Å)", "Si": "8 Pd (4 at 2.48 and 4 at 2.54 Å) [cube]"}, "lowest_mixture_of_other_formulas": [{"formula": "Pd3Cu4", "space_group": "R-3", "share_of_atoms": 0.467, "formation_energy_eV_per_atom": -0.121, "structure_is_from": "Alexandria"}, {"formula": "Pd3Si", "space_group": "Pnma", "share_of_atoms": 0.333, "formation_energy_eV_per_atom": -0.608, "structure_is_from": "the Materials Project"}, {"formula": "PdCu3", "space_group": "P4/mmm", "share_of_atoms": 0.2, "formation_energy_eV_per_atom": -0.102, "structure_is_from": "the Materials Project"}], "energy_above_that_mixture_meV_per_atom": -13}, "structure": {"cell": {"a": 4.217, "b": 12.632, "c": 5.934}, "sites": [["Pd", "4k", 0, 0, 0.262], ["Pd", "8n", 0, 0.3406, 0.2552], ["Cu", "2b", 0.5, 0, 0], ["Cu", "4i", 0, 0.1701, 0], ["Cu", "4j", 0, 0.1744, 0.5], ["Si", "2c", 0.5, 0, 0.5]], "relaxed_in": "r²SCAN", "before_relaxation": {"source": "a calculated one from the Alexandria database", "space_group": "Cmmm", "cell": {"a": 4.262, "b": 12.784, "c": 6.018}, "sites": [["Pd", "4k", 0, 0, 0.2626], ["Pd", "8n", 0, 0.341, 0.2558], ["Cu", "2b", 0.5, 0, 0], ["Cu", "4i", 0, 0.1701, 0], ["Cu", "4j", 0, 0.1748, 0.5], ["Si", "2c", 0.5, 0, 0.5]]}}, "notes_on_the_results": {"notes": ["Another structure of this formula, one built by analogy with a form of Pd₆Zn₅Si, in space group Immm, lies 1 meV per atom below the crystal, which counts as a tie, and has nearly the same volume.", "The relaxed crystal is itself among the listed phases, one from Alexandria.", "No lower state came from starting with parallel spins."]}, "run_times": {"relaxation_and_ground_state": ["The learned potential PET-MAD, first guess at the structure, which DFT may not use (12 atoms): 15 s on 4 vCPUs (AMD EPYC).", "r²SCAN single point, 5 runs (12 atoms): from 7 s (192 k-points, light settings) to 38 s (540 k-points) on 4 vCPUs, summing to 1.7 min.", "r²SCAN relaxation (12 atoms, 270 k-points, 5 steps): 24 s on 4 vCPUs (AMD EPYC).", "r²SCAN single point with band energies (12 atoms, 320 k-points, bands at 244 k-points): 70 s on 4 vCPUs (Intel Xeon Platinum 8259CL).", "Together these used 14 vCPU-minutes."]}}